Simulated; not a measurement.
{"title": "A matched pair for the selective deposition of Mo: MoOCl₄, with no inhibitor, on O-covered W and on SiO₂", "precursor": "MoOCl₄ [tetrachlorooxomolybdenum]", "co-reactant": "H₂ [hydrogen]", "series": ["Selective deposition: MoOCl₄ [tetrachlorooxomolybdenum], with no inhibitor, on two surfaces. The first is each member in turn, and the second is amorphous SiO₂ with 4.1 OH per nm²", "Selective deposition: each precursor, with no inhibitor, on two surfaces. The first is W(110), with half a layer of O in threefold hollows (2×1), and the second is amorphous SiO₂ with 4.1 OH per nm²"], "method": "Plane-wave PAW DFT, on periodic slabs. Learned potentials quenched any glass and proposed the poses and paths, and r²SCAN+rVV10 refined the lowest, so it gives the structures, bond lengths and charges. The other functionals' energies are single points on those structures, with hybrids only where the slab has a gap. A lower pose or path may exist, and only a few sorts of first reaction were searched.", "known_errors": "Such calculations failed our test of whether they predict a measured selectivity. A kinetic rule, which we fixed beforehand, turned their energies into a call of growth on one surface, on the other, or with no selectivity. It was right for 22 of 50 published cases (44%), where always saying “no selectivity” is right for 25. Of the 25 selective cases it got 6 and had 3 backwards, and it called 9 of the other 25 selective. Where all the functionals agreed it was right for 19 of 38. On 24 further cases it got 11, as does that same guess. This tests the slabs, the energies and that rule together, and says nothing of any one energy's accuracy. The simpler comparisons of rates that are given here weren't tested themselves, and neither they nor the methods' agreement should be read as a forecast of whether or where a film grows. Each surface is one small, ideal patch, which is taken to stay as it is. A rate is that of the most reactive site that was found, however scarce, so a face with few such sites can seem as reactive as one with many. Steps, grain boundaries, dirt, later reactions, the precursor's decomposition in the gas and the growth of nuclei are left out, so a ratio of first steps' rates isn't a film's selectivity. This method's transition states missed our check against measurements: r²SCAN+rVV10 put 18 of 19, mostly of small molecules on silicon and metals, lower against the gas than experiments do, and was off by 0.38 eV on average (76% of their mean size, or 3.7 decades in a rate at 250 °C), and rev-vdW-DF2 by 0.30 eV (59%). A second check judged r²SCAN+rVV10's mean errors by pass marks that we fixed beforehand. Its measurements are mostly of small molecules, and its desorptions mostly of weakly bound ones, near 200 K. The 55 free-energy barriers to desorption from metals were 22% off, mostly too high, which passes, but is no better than guessing one value for all (rev-vdW-DF2 was 30% off, mostly too low, and misses). Without Au and Ag r²SCAN+rVV10's error is 32%, which would miss. The 31 on bare oxides and graphite were 18% off, which passes (rev-vdW-DF2 was 29% off, and misses). The 20 prefactors of desorption were 1.5 decades off, mostly too high, which only just passes, but is no better than guessing one value for all. The 16 free-energy barriers to a first reaction on metals were 26% off, mostly too low, which misses (rev-vdW-DF2 was 26% off, mostly too low, and misses). The 14 free-energy barriers to a layer's decomposition on metals were 51% off, mostly too high, which misses, and is no better than guessing one value for all (rev-vdW-DF2 was 50% off, and misses). The worst was four times too high, in a perfect layer that left its fragments no free site, and 3 more layers gave no value. The 10 chances that a precursor reacts at a collision were 4.2 decades off, too high in 8, which misses, and is no better than guessing one value for all (rev-vdW-DF2 was 4.0 decades off, too high in 8, and misses). About half of those references are our estimates from the dose that saturates a face, whereas the calculation is for its best site. The 12 chances that H₂ or CH₄ reacts at a collision with a metal were 1.6 decades off, too high in 12, which passes (rev-vdW-DF2 was 1.0 decades off, too high in 10, and passes). The 43 full layers' densities were 27% off, which misses. On metals the outcome was right for 42 of 43 molecules that react on heating, and 18 of 27 that leave whole, which misses. Another 5 of its slowest cases hadn't ended. No rate was checked for a precursor of Mo, Ru or Hf, on a native oxide, or for any precursor on a layer. The SiO₂ slab isn't in its lowest form. The values here count from the slab as it was prepared, unless they say otherwise.", "definitions": "Energies are electronic ones, in eV, with no zero-point term. A binding energy, a top and a reaction energy count from the surface and the molecule apart, and are negative where they lie lower. A reaction's top is its highest saddle, or what stands in for one, and its products may lie higher still. Its barrier is that top above the whole molecule's bound state, as it's given. No barrier was searched between that state and the gas or a path's start, so the desorption barrier is taken as the binding's size. A reaction's values are those of the site where its path was followed, and its product may lie lower at another. A table of the fastest reaction's rates takes each method's own fastest at each temperature. A star marks what is bound to the surface, and ·H a molecule or ligand that has taken up a hydrogen.", "rates": {"about": "Rates are by transition-state theory, from each named method's energies on r²SCAN+rVV10's structures, with a value for each temperature. The spread is the range of the methods' logarithms. rev-vdW-DF2 and optB88-vdW are close kin, so their agreement shows little. Gases are ideal, with their translation, rigid rotation, symmetry number and spin. Calculated vibrations are r²SCAN+rVV10's harmonic ones, of the whole molecule and of the surface's light atoms that it engages. A small imaginary one counts as real, and any under 50 cm⁻¹ is raised to that. Estimated vibrations come from a rule of ours, which turns a gas's rigid motions into soft vibrations and is fitted to calculated ones, so their prefactors are only typical ones. On 919 calculated states, most of them outside that fit, it misses the free energy's thermal part by 12% on average (about 13-fold in a rate at 280 °C), and by far more with bulky ligands, so it's shifted to match a like calculated state where there is one. Where H₂ meets a precursor's fragment, the estimate for a top or an added product is instead the median of the like calculated ones, which misses those by 7% on average. Every site is taken to cover 0.2 nm², to match the calculated one, to ignore its neighbours and to trap each molecule that strikes it while it's empty. Desorption follows from that by detailed balance. “At once” marks a constant over kT/h, about 10¹³ s⁻¹, where this theory fails and no spread is given. A reaction's rate is how fast an unreacted site is converted for good, if that were its only reaction. A product can fall back until its by-product leaves, or until a further step uses it up, which is assumed to take a second. Only the time that a site spends unreacted is counted, so a rate can exceed that step's. An H atom that splits off an arriving molecule on a metal is assumed not to return. The rate includes the wait for a molecule, so it can't exceed the collisions, and methods that all reach that limit may still differ on the barrier. Tunnelling, other conformers and a weakly bound molecule's free gliding are left out, so the spread isn't the whole error. These are single steps on an ideal face, and not rates of growth.", "celsius": [250, 400, 550], "pressures_Pa": {"precursor": 10, "co-reactant": 100}}, "surfaces": {"O-covered W": {"is": "W(110), with half a layer of O in threefold hollows (2×1)", "work_function_eV": {"r²SCAN+rVV10": 5.13}}, "SiO₂": {"is": "amorphous SiO₂ with 4.1 OH per nm²", "note": "This is one patch of 1.5 nm² of one glass, whose sites differ from each other and from other patches'. It has strained small rings, and hollows about 5 Å deep.", "slab's_band_edges_from_the_vacuum_eV": {"r²SCAN+rVV10": {"highest_filled": -8.15, "lowest_empty": -1.93}, "HSE06-D3(BJ)": {"highest_filled": -9.09, "lowest_empty": -1.75}}}}, "precursor_on_the_clean_surfaces": {"SiO₂": {"cell": "1.45 nm², 101 atoms before the gas, 1×1 k-points and 540 eV", "whole_molecule": {"held_by": "1 bond between its Mo and the face's O and 1 hydrogen bond between its Cl and the face's H", "shortest_distances_Å": {"its Mo to the face's O": 2.42, "its Cl to the face's H": 2.36}, "its_most_stretched_bond": "Mo–Cl, by 4%", "bader_charge_of_the_bound_molecule_e": -0.02, "binding_energy_eV": {"r²SCAN+rVV10": -0.96, "rev-vdW-DF2": -0.78, "optB88-vdW": -0.95, "HSE06-D3(BJ)": -0.97, "ωB97M-V": -0.99, "spread": "0.21 eV (22%)"}, "vibrations": "calculated", "desorption": {"log10_prefactor_per_second_at_400_C": 17.2, "log10_rate_constant_per_second": {"r²SCAN+rVV10": [9.2, 11.0, 12.1], "rev-vdW-DF2": [10.9, 12.3, 13.2], "optB88-vdW": [9.3, 11.0, 12.1], "HSE06-D3(BJ)": [9.0, 10.9, 12.0], "ωB97M-V": [8.9, 10.7, 11.9], "spread": [2.0, 1.6, 1.3]}}}, "fastest_reaction_by_r²SCAN+rVV10_at_400_C": {"equation": "O–H* + MoOCl₄ → O–MoOCl₃* + HCl", "doubts": ["Some of these results are doubtful; see the notes after them."], "sort": "exchange of its Cl with the face's O–H", "lengths_at_its_top_Å": {"O–Mo, forming": 3.18}, "reaction_energy_with_the_by_product_in_the_gas_eV": {"r²SCAN+rVV10": 0.03, "rev-vdW-DF2": 0.08, "optB88-vdW": -0.03, "HSE06-D3(BJ)": -0.04, "ωB97M-V": -0.06, "spread": "0.14 eV"}, "the_same_with_the_product_settled_to_a_lower_form_which_the_rates_do_not_use_eV": {"r²SCAN+rVV10": -0.5, "rev-vdW-DF2": -0.35, "optB88-vdW": -0.5, "HSE06-D3(BJ)": -0.54, "ωB97M-V": -0.63, "spread": "0.28 eV (56%)"}, "desorption_barrier_of_the_by_product_eV": {"r²SCAN+rVV10": 0.5, "rev-vdW-DF2": 0.4, "optB88-vdW": 0.44, "HSE06-D3(BJ)": 0.42, "ωB97M-V": 0.36, "spread": "0.14 eV (28%)"}, "vibrations": "calculated", "log10_prefactor_per_second_at_400_C": 13.0, "notes_on_the_results": {"doubts": ["Its top is that of an earlier step, on the one way that DFT traced back from its path's start, and another way might be lower."]}}, "log10_rate_of_the_fastest_reaction_per_site_per_second": {"r²SCAN+rVV10": [1.4, 1.0, 0.8], "rev-vdW-DF2": [0.5, 0.3, 0.2], "optB88-vdW": [1.8, 1.3, 1.0], "HSE06-D3(BJ)": [1.9, 1.4, 1.1], "ωB97M-V": [1.6, 1.1, 0.9], "spread": [1.4, 1.1, 0.9]}, "other_reactions": [{"equation": "O–H* + MoOCl₄ → O–MoCl₄(OH)*", "doubts": ["Some of these results are doubtful; see the notes after them."], "r²SCAN+rVV10": {"reaction_energy_eV": -0.13}, "notes_on_the_results": {"doubts": ["At 400 °C its product mostly falls back.", "Its product is only a shoulder just past the saddle, and no settled form of it was found."]}}]}}, "co_reactant_on_the_clean_surface": {"O-covered W": {"cell": "1.13 nm², 72 atoms before the gas, 3×3 k-points and 540 eV", "whole_molecule": {"held_by": "no bond or hydrogen bond, going by distances", "shortest_distances_Å": {"its H to the face's W": 3.4}, "bader_charge_of_the_bound_molecule_e": 0.0, "binding_energy_eV": {"r²SCAN+rVV10": -0.06, "rev-vdW-DF2": -0.06, "optB88-vdW": -0.07, "spread": "0.01 eV"}, "vibrations": "calculated", "desorption": {"log10_prefactor_per_second_at_400_C": 11.2, "log10_rate_constant_per_second": {"r²SCAN+rVV10": [11.7, 11.6, 11.6], "rev-vdW-DF2": [11.8, 11.7, 11.6], "optB88-vdW": [11.6, 11.6, 11.5], "spread": [0.2, 0.1, 0.1]}}}, "fastest_reaction_by_r²SCAN+rVV10_at_400_C": {"equation": "H₂ → H* + H*", "doubts": ["Some of these results are doubtful; see the notes after them."], "sort": "a reaction in which its H–H bond parts", "lengths_at_its_top_Å": {"H–H, parting": 0.76}, "bader_charge_of_the_gas's_atoms_at_its_end_e": -0.85, "barrier_eV": {"r²SCAN+rVV10": 0.07, "rev-vdW-DF2": 0.11, "optB88-vdW": 0.13, "spread": "0.06 eV"}, "top_eV": {"r²SCAN+rVV10": 0.01, "rev-vdW-DF2": 0.06, "optB88-vdW": 0.05, "spread": "0.05 eV"}, "reaction_energy_eV": {"r²SCAN+rVV10": -1.09, "rev-vdW-DF2": -0.88, "optB88-vdW": -0.78, "spread": "0.31 eV (28%)"}, "vibrations": "calculated and estimated", "log10_prefactor_per_second_at_400_C": 10.4, "notes_on_the_results": {"doubts": ["By r²SCAN+rVV10 at 400 °C its H could return within a second, so its rate holds only if that H is carried off.", "Its saddle is very loose, or another motion's."]}}, "log10_rate_of_the_fastest_reaction_per_site_per_second": {"r²SCAN+rVV10": [4.3, 4.5, 4.6], "rev-vdW-DF2": [3.8, 4.1, 4.3], "optB88-vdW": [3.9, 4.1, 4.3], "spread": [0.5, 0.4, 0.3]}, "other_reactions": [{"equation": "H₂ → H* + H*, on the face's metal atoms", "r²SCAN+rVV10": {"top_eV": 0.0, "reaction_energy_eV": -1.1}}, {"equation": "H₂ → H* + H*, with one H going to the face's O", "doubts": ["Some of these results are doubtful; see the notes after them."], "r²SCAN+rVV10": {"top_eV": 0.83, "reaction_energy_eV": -0.19}, "notes_on_the_results": {"doubts": ["At 400 °C its product mostly falls back.", "Another proposed path, which might be lower, came to nothing in DFT."]}}]}}, "co_reactant_on_what_the_precursor_leaves_at_250_C": {"SiO₂": {"the_fragment": "It's the product of O–H* + MoOCl₄ → O–MoOCl₃* + HCl. The fragment is taken as given. By r²SCAN+rVV10 at 250 °C and 10 Pa it forms at 10^1.4 s⁻¹ for each site. That first reaction has doubts of its own. An atom that is called the face's may be the fragment's.", "cell": "1.45 nm², 105 atoms before the gas, 1×1 k-points and 540 eV", "whole_molecule": {"held_by": "no bond or hydrogen bond, going by distances", "shortest_distances_Å": {"its H to the face's Cl": 3.47}, "bader_charge_of_the_bound_molecule_e": 0.0, "binding_energy_eV": {"r²SCAN+rVV10": -0.02, "rev-vdW-DF2": -0.02, "optB88-vdW": -0.03, "HSE06-D3(BJ)": -0.04, "ωB97M-V": -0.03, "spread": "0.02 eV"}, "vibrations": "calculated", "desorption": {"log10_prefactor_per_second_at_400_C": 11.1, "log10_rate_constant_per_second": {"r²SCAN+rVV10": [12.0, 11.8, 11.6], "rev-vdW-DF2": [11.9, 11.8, 11.6], "optB88-vdW": [11.9, 11.7, 11.6], "HSE06-D3(BJ)": [11.8, 11.7, 11.5], "ωB97M-V": [11.9, 11.7, 11.6], "spread": [0.2, 0.1, 0.1]}}}, "fastest_reaction_by_r²SCAN+rVV10_at_400_C": {"equation": "MoOCl₃* + H₂ → MoHOCl₂* + HCl", "sort": "transfer of its hydrogen to the fragment's Cl", "lengths_at_its_top_Å": {"H–H, parting": 0.79, "H–Cl, forming": 2.05, "Mo–H, forming": 2.06}, "barrier_eV": {"r²SCAN+rVV10": 1.24, "rev-vdW-DF2": 1.26, "optB88-vdW": 1.28, "HSE06-D3(BJ)": 1.26, "ωB97M-V": 1.21, "spread": "0.07 eV (6%)"}, "top_eV": {"r²SCAN+rVV10": 1.21, "rev-vdW-DF2": 1.24, "optB88-vdW": 1.25, "HSE06-D3(BJ)": 1.22, "ωB97M-V": 1.18, "spread": "0.07 eV (6%)"}, "reaction_energy_with_the_by_product_in_the_gas_eV": {"r²SCAN+rVV10": 1.04, "rev-vdW-DF2": 1.02, "optB88-vdW": 1.09, "HSE06-D3(BJ)": 0.84, "ωB97M-V": 0.74, "spread": "0.35 eV (34%)"}, "desorption_barrier_of_the_by_product_eV": {"r²SCAN+rVV10": 0.39, "rev-vdW-DF2": 0.35, "optB88-vdW": 0.45, "HSE06-D3(BJ)": 0.42, "ωB97M-V": 0.39, "spread": "0.10 eV (26%)"}, "vibrations": "calculated", "log10_prefactor_per_second_at_400_C": 8.9}, "log10_rate_of_the_fastest_reaction_per_site_per_second": {"r²SCAN+rVV10": [-8.8, -6.0, -4.2], "rev-vdW-DF2": [-9.0, -6.2, -4.3], "optB88-vdW": [-9.1, -6.2, -4.4], "HSE06-D3(BJ)": [-8.8, -6.0, -4.2], "ωB97M-V": [-8.5, -5.8, -4.0], "spread": [0.6, 0.4, 0.4]}, "other_reactions": [{"equation": "MoOCl₃* + H₂ → MoHCl₃(OH)*", "r²SCAN+rVV10": {"top_eV": 2.19, "reaction_energy_eV": 1.09}, "notes_on_the_results": {"doubts": ["At 400 °C its product mostly falls back."]}}]}}, "run_times": {"about": "Measured hours of all the calculations that this pair draws on, most of which other records share. A card is a GPU.", "programs": ["dft", "dft", "PET-MAD-S 1.6.0", "simple-dftd3 1.7"], "r²SCAN+rVV10": {"core_hours": 948.56}, "rev-vdW-DF2": {"core_hours": 42.91}, "optB88-vdW": {"core_hours": 51.26}, "HSE06-D3(BJ)": {"core_hours": 8.16, "card_hours": 0.06}, "ωB97M-V": {"core_hours": 15.48, "card_hours": 0.13}, "searches, and other runs": {"core_hours": 181.08, "card_hours": 0.1}}}